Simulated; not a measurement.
{"formula": "Ba2SiP2", "space_group": "P2_1/c", "property": "electronic permittivity and Born charges", "method": {"name": "HSE06 perturbation theory, with the ions held, on the structure from r²SCAN+rVV10", "program": "dft", "known_error": "In our tests of HSE06 on 19 crystals without moments, the electronic permittivity was typically 2% from the measured one, and at worst 35% too low."}, "notes": ["The structure's stability wasn't tested in HSE06."], "caution": "Some of these results are doubtful; see the notes after them.", "structure": {"cell": {"a": 8.529, "b": 9.501, "c": 7.42, "beta": 106.34}, "sites": [["Ba", "4e", 0.0087, 0.1464, 0.265], ["Ba", "4e", 0.4846, 0.6637, 0.1008], ["Si", "4e", 0.3619, 0.0127, 0.9641], ["P", "4e", 0.2418, 0.5917, 0.6557], ["P", "4e", 0.2467, 0.0941, 0.6794]], "relaxed_in": "r²SCAN+rVV10", "starting_structure": "a guess, made by putting other elements into another crystal's structure, and relaxing or resizing it with learned potentials"}, "values": {"electronic_permittivity": null, "refractive_index": null, "principal_refractive_indices": null, "birefringence": null, "reflectance_below_the_gap": null, "electronic_polarisability_Å3_per_formula_unit": null, "electronic_permittivity_tensor": null, "born_charges_e": null}, "ground_state": {"method": "r²SCAN+rVV10", "program": "dft", "energy_above_hull_meV_per_atom": 0, "magnetic_order": "none"}, "notes_on_the_results": {"notes": ["Those differ slightly, which adds to the error of any difference between the runs, and can by itself fail a check.", "The numbers that follow are only as calculated, and are too unsure to count as results. The response to a field didn't converge with the k-points of our usual mesh, and no finer one was run.", "Electronic permittivity ε∞, with the ions held: 7.29 along b, and from 8.09 to 8.74 in the plane of a and c, with a mean of 8.04. Well below the gap and above the vibrations, the mean gives a refractive index of 2.835, and the birefringence is 0.257.", "Born charges in e, as means over directions: Ba1 +3.10 (principal values +2.19, +2.78 and +4.34), Ba2 +1.71 (principal values +0.59, +1.94 and +2.59), Si +0.80 (principal values −0.75, +1.06 and +2.10), P1 −2.77 (principal values −3.66, −2.45 and −2.21), P2 −2.84 (principal values −4.02, −2.35 and −2.16).", "Where the gap without exact exchange is narrow or closed, as it is here, HSE06's electronic permittivity can be far off.", "The remaining notes are on the crystal's structure and ground state.", "At its size, the gap in r²SCAN+rVV10 is typically 20 to 40% too narrow, by our tests, and can be under half the real one."]}, "run_times": {"this_property": ["HSE06 single point (20 atoms, 16 k-points): 30 s on 16 vCPUs (AMD EPYC).", "HSE06 DFPT permittivity and Born charges with their ground state (20 atoms, 16 k-points): 46 min on 32 vCPUs (Intel Xeon).", "r²SCAN DFPT permittivity and Born charges with their ground state (20 atoms, 16 k-points): 95 s on 16 vCPUs (AMD EPYC).", "r²SCAN DFPT permittivity and Born charges with their ground state (20 atoms, 40 k-points, further k-points of its own for the field's response): 85 s on 16 vCPUs (AMD EPYC).", "Together these used 25 vCPU-hours."]}}